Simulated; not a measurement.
{"formula": "TlBi2PuO8", "space_group": "C2/m", "property": "orbital make-up of the electronic states", "method": {"name": "r²SCAN, with Löwdin's projections of the states", "program": "our DFT code", "known_error": "In our tests on 61 crystals, our DFT code and VASP agreed within 0.05 eV on a centre and 1 point on a share nine times in ten, but another choice of orbitals often changes a share by 10 to 60% of itself, and typically moves a centre by 0.1 eV, or by 0.3 for an early metal's d and 0.7 for a metal's p."}, "notes": ["Our DFT code projects the states on free atoms' orbitals, made orthogonal by Löwdin's method, and our own script averages over energy, so counts and shares are approximate.", "A shell's centre is the mean energy of the middle 80% of its filled states, over all its element's atoms, and its marks are the means around their 10% and 90% points. Its count includes its share of the bonds, so a formally empty shell has one too.", "What a shell has below the lowest energy that is counted, as in the 2s bands of N, O and F, is left out, so its count can be short.", "Energies are from the valence-band top, and states are counted down to −12 eV, or −17 for Tl 6s and Bi 6s. A shell may have gaps between its marks, so its centre is a mean and needn't be a level. Weight in a distant band can pull a mark far out, and the centre too.", "In reality the 5f states of Pu are much changed by spin–orbit coupling and by correlation, which are left out, so their figures are only a rough guide.", "The shares of the highest filled and the lowest empty state are means over any states that are degenerate with them. Those within 0.3 eV can differ, since a flatter band nearby can outweigh that state.", "The rest of the states lies in shells that aren't named, such as most elements' outer s, or in no orbital, as between the atoms. Most metals' empty p shells aren't projected on, so their neighbours' counts and shares take in part of that weight.", "The d shell of Pu is wide enough to take in part of the neighbours' states, so its weight in the filled states can be too high.", "These states are calculated without spin–orbit coupling, which would split Bi 6p and Tl 6p.", "The remaining notes are on the crystal's structure and ground state.", "A partly filled 5f shell has several states in r²SCAN, and a calculation can end in one that is up to 0.1 eV per atom above the lowest, with another gap and another ranking of the magnetic orders.", "r²SCAN puts the filled 5f levels of plutonium too high and the empty ones too low, so the real gap may be much wider than r²SCAN's, as it was by 1.5 to 2 eV in our tests of three dioxides.", "r²SCAN can choose the wrong magnetic order, or give one to a crystal that really has none."], "caution": "The crystal's structure or ground state is in some doubt; see the notes after the results.", "values": {"filled_shells": {"Tl 6s": {"electrons_per_atom": 0.9, "centre_eV": -5.79, "lower_mark_eV": -7.3, "upper_mark_eV": -2.5}, "Tl 6p": {"electrons_per_atom": 0.7, "centre_eV": -3.71, "lower_mark_eV": -5.4, "upper_mark_eV": -1.9}, "Bi 6s": {"electrons_per_atom": 1.8, "centre_eV": -8.47, "lower_mark_eV": -10.9, "upper_mark_eV": -1.0}, "Bi 6p": {"electrons_per_atom": 1.2, "centre_eV": -4.25, "lower_mark_eV": -5.6, "upper_mark_eV": -2.2}, "Pu 6d": {"electrons_per_atom": 1.6, "centre_eV": -4.4, "lower_mark_eV": -6.3, "upper_mark_eV": -2.8}, "Pu 5f": {"electrons_per_atom": 4.8, "centre_eV": -2.66, "lower_mark_eV": -4.4, "upper_mark_eV": -1.3}, "O 2p": {"electrons_per_atom": 4.7, "centre_eV": -3.13, "lower_mark_eV": -5.6, "upper_mark_eV": -1.5}}, "shares_within_0.3_eV_of_the_valence_band_top_percent": {"O 2p": 66, "Bi 6s": 18, "Pu 5f": 8, "Bi 6p": 2, "Tl 6p": 1, "Pu 6d": 1, "the rest": 3}, "shares_within_0.3_eV_of_the_conduction_band_bottom_percent": {"Pu 5f": 78, "O 2p": 14, "Bi 6p": 3, "Tl 6s": 2, "Bi 6s": 1, "the rest": 2}, "shares_of_the_highest_filled_state_percent": {"O 2p": 67, "Bi 6s": 19, "Pu 5f": 7, "Bi 6p": 2, "Tl 6p": 2, "Pu 6d": 1, "the rest": 3}, "shares_of_the_lowest_empty_state_percent": {"Pu 5f": 76, "O 2p": 8, "Bi 6p": 6, "Tl 6s": 5, "Bi 6s": 1, "the rest": 4}}, "structure": {"cell": {"a": 7.48, "b": 6.984, "c": 7.319, "beta": 92.07}, "sites": [["Tl", "2a", 0, 0, 0], ["Bi", "4i", 0.4784, 0, 0.7492], ["Pu", "2c", 0, 0, 0.5], ["O", "4g", 0, 0.2896, 0], ["O", "4h", 0, 0.2918, 0.5], ["O", "4i", 0.1669, 0, 0.3183], ["O", "4i", 0.194, 0, 0.7265]], "relaxed_in": "r²SCAN", "starting_structure": "a calculated one from the Alexandria database"}, "ground_state": {"method": "r²SCAN", "program": "our DFT code", "energy_above_hull_meV_per_atom": 79, "magnetic_order": "antiferromagnetic"}, "notes_on_the_results": {"notes": ["The remaining notes are on the crystal's structure and ground state.", "The ground state's moments on plutonium are the spins alone, without the orbital moments that spin–orbit coupling brings. The real moments on plutonium, and their order, may be quite different, or they may vanish."]}, "run_times": {"this_property": ["Our DFT code, r²SCAN single point with density of states (24 atoms, 5×5×5 k-mesh, 648-point k-mesh for the density of states, spin-polarised): 1.9 min on 16 vCPUs (Intel Xeon)."]}}